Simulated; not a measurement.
{"formula": "YSbSe3", "space_group": "R-3", "property": "band gap", "method": {"name": "HSE06, without phonons or spin–orbit coupling, but for the values that name the coupling", "program": "dft", "known_error": "In our tests on 150 semiconductors to which it gave 1 to 4 eV, HSE06 missed the measured gap by 0.3 eV on average, and was up to about 1 eV too narrow in ionic ones."}, "notes": ["HSE06's band edges were sought on its k-mesh, at points where the ground state's bands lie at or near their edges, and where its own levels pointed to a narrower gap. So a place that symmetry doesn't fix is usually taken from those bands, and is only rough.", "The change that spin–orbit coupling makes to the gap is from HSE06 made self-consistent with it.", "In our tests on 16 gaps under 4 eV, HSE06 with the coupling was 0.2 eV narrower than measured on average, and it can be 1 eV narrower in an ionic crystal.", "Coordinates of k are in the reciprocal axes of the conventional cell."], "structure": {"cell": {"a": 7.2, "c": 19.253}, "sites": [["Y", "6c", 0, 0, 0.1483], ["Sb", "6c", 0, 0, 0.3412], ["Se", "18f", 0.0014, 0.3011, 0.2488]], "relaxed_in": "r²SCAN+rVV10", "starting_structure": "a calculated one from the Alexandria database"}, "values": {"band_gap_eV": 1.54, "gap_type": "indirect", "valence_top_at": "Γ", "conduction_bottom_at": "near k = (0.33, 0.11, 0.22)", "least_direct_gap_eV": 1.79, "least_direct_gap_at": "near k = (0, 0.17, 0.17)", "band_gap_with_spin_orbit_eV": 1.49, "least_direct_gap_with_spin_orbit_eV": 1.66}, "ground_state": {"method": "r²SCAN+rVV10", "program": "dft", "energy_above_hull_meV_per_atom": 94, "band_gap_eV": 1.18, "band_gap_with_spin_orbit_eV": 1.14, "magnetic_order": "none"}, "notes_on_the_results": {"notes": ["The remaining notes are on the crystal's structure and ground state.", "Another structure of this formula, one from Alexandria in space group P2_1/m, lies 64 meV per atom below the crystal."]}, "run_times": {"this_property": ["HSE06 single point with band energies, 2 runs (10 atoms, bands at 2 k-points): 14 s (16 k-points) and 44 s (4×4×4 k-mesh) on 16 vCPUs (AMD EPYC).", "HSE06+SOC single point with band energies (10 atoms, 16 k-points, bands at 2 k-points): 2.0 min on 16 vCPUs (AMD EPYC).", "Together these used 48 vCPU-minutes."]}}